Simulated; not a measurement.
{"formula": "CrAg3Au12", "space_group": "P4/mmm", "property": "relaxed structure and formation energy", "method": {"name": "r²SCAN", "program": "dft", "known_error": "On magnetic metals in our tests, it missed measured formation enthalpies by 0.08 eV per atom and volumes by 2% on average. Its competing phases and elements may have used any of our builds. Put on one zero, their energies agreed within 0.13 meV per atom in nine of ten, but about one magnetic run in fifty ended in another state."}, "notes": ["A learned potential took the relaxation's first steps, and DFT finished it. No distortion of lower symmetry was looked for, except any that an order of spins or orbitals brings, so the crystal may be unstable against one.", "The values with spin–orbit coupling rest on a further run, with no atom moved and the spins started along c. All the others leave it out.", "The hull is built from a list of measured and predicted phases of these elements, in the same method. Most of those were relaxed by a learned potential and then loosely by DFT, which in a few left the potential's cell as it was.", "In our tests the cohesive energies of 22 transition metals missed by 0.4 eV per atom on average, and a compound carries its elements' errors in proportion.", "The states at the Fermi level are averaged over about 0.1 eV.", "A label such as Ag1 counts that element's sites, in the structure's order.", "The formation energy is relative to antiferromagnetic bcc Cr, fcc Ag and fcc Au.", "Our list of phases has no other structure of this formula, so none was compared.", "r²SCAN puts the magnetic metals Cr, Fe and Co too low in energy beside many of their compounds, so one that has been made can seem unstable, most of all where that element is among its competing phases. In our tests, the formation energies of CoSb, Co₂P, Zr₂Co, HfCo₂, FeGe, FeSi and Cr₃Si lay about 0.1 to 0.2 eV per atom above measured ones, but those of Pt's alloys with Cr or Fe (CrPt₃, FePt, FePt₃ and Fe₃Pt) lay about as far below.", "r²SCAN can give a metal moments that are too large, or that the real one lacks, and can choose the wrong order."], "caution": "Some of these results are doubtful; see the notes after them.", "structure": {"cell": {"a": 4.11, "c": 16.427}, "sites": [["Cr", "1a", 0, 0, 0], ["Ag", "1b", 0, 0, 0.5], ["Ag", "2g", 0, 0, 0.249], ["Au", "1c", 0.5, 0.5, 0], ["Au", "1d", 0.5, 0.5, 0.5], ["Au", "2h", 0.5, 0.5, 0.2485], ["Au", "4i", 0, 0.5, 0.1222], ["Au", "4i", 0, 0.5, 0.3743]], "relaxed_in": "r²SCAN", "before_relaxation": {"source": "a calculated one from the Alexandria database", "space_group": "P4/mmm", "cell": {"a": 4.147, "c": 16.585}, "sites": [["Cr", "1a", 0, 0, 0], ["Ag", "1b", 0, 0, 0.5], ["Ag", "2g", 0, 0, 0.2489], ["Au", "1c", 0.5, 0.5, 0], ["Au", "1d", 0.5, 0.5, 0.5], ["Au", "2h", 0.5, 0.5, 0.2482], ["Au", "4i", 0, 0.5, 0.1218], ["Au", "4i", 0, 0.5, 0.3744]]}}, "values": {"formation_energy_eV_per_atom": -0.061, "energy_above_hull_meV_per_atom": 7, "cohesive_energy_eV_per_atom": 3.38, "band_gap_eV": 0.0, "states_at_fermi_level_per_eV_per_atom": 0.29, "unenhanced_sommerfeld_coefficient_mJ_per_K2_per_mol_of_atoms": 0.68, "density_g_per_cm3": 16.4, "volume_Å3_per_atom": 17.34, "magnetic_order": "ferromagnetic", "kind_of_order_is_decided_in_this_method": false, "net_moment_μB_per_formula_unit": 4.41, "formation_energy_with_spin_orbit_eV_per_atom": -0.063, "band_gap_with_spin_orbit_eV": 0.0, "states_at_fermi_level_with_spin_orbit_per_eV_per_atom": 0.31, "dimensions_of_bonding": 3, "is_polar": false, "nearest_neighbours_Å": {"Au–Au": 2.87, "Cr–Au": 2.87, "Ag–Au": 2.91}, "neighbours": {"Cr": "12 Au (8 at 2.87 and 4 at 2.91 Å) [cuboctahedron]", "Ag1 and Ag2": "12 Au at 2.91 to 2.93 Å [cuboctahedron]", "Au1": "8 Au at 2.87 Å and 4 Cr at 2.91 Å [cuboctahedron]", "Au2, Au3 and Au5": "4 Ag at 2.91 Å and 8 Au at 2.91 to 2.92 Å [cuboctahedron]", "Au4": "2 Cr at 2.87 Å, 8 Au (2 at 2.87, 4 at 2.91 and 2 at 2.92 Å) and 2 Ag at 2.93 Å [cuboctahedron]"}, "lowest_mixture_of_other_formulas": [{"formula": "AgAu3", "space_group": "Pm-3m", "share_of_atoms": 0.75, "formation_energy_eV_per_atom": -0.06, "structure_is_from": "the Materials Project"}, {"formula": "CrAu4", "space_group": "I4/m", "share_of_atoms": 0.208, "formation_energy_eV_per_atom": -0.08, "structure_is_from": "the Materials Project"}, {"formula": "CrAu", "space_group": "P4/mmm", "share_of_atoms": 0.042, "formation_energy_eV_per_atom": -0.147, "structure_is_by_analogy": true}], "energy_above_that_mixture_meV_per_atom": 7}, "notes_on_the_results": {"notes": ["The magnetic order is undecided, since the lowest states are too close to rank with confidence."]}, "run_times": {"relaxation_and_ground_state": ["The learned potential PET-OMat, first guess at the structure, which DFT may not use (16 atoms): 7 s on 4 vCPUs (AMD EPYC).", "r²SCAN single point (16 atoms, 32 k-points, spin-polarised): 16 s on 4 vCPUs (Intel Xeon).", "r²SCAN single point, 12 runs (spin-polarised): from 12 s (32 atoms, 100 k-points, light settings) to 2.2 min (64 atoms, 64 k-points, light settings) on 16 vCPUs, summing to 10 min.", "r²SCAN relaxation, 4 runs (spin-polarised): from 33 s (16 atoms, 243 k-points, 6 steps) to 4.7 min (32 atoms, 392 k-points, 5 steps) on 16 vCPUs (Intel Xeon), summing to 8.2 min.", "r²SCAN single point with band energies (16 atoms, 784 k-points, bands at 103 k-points, spin-polarised): 77 s on 16 vCPUs (Intel Xeon).", "r²SCAN single point with density of states (16 atoms, 98 k-points, 784-point k-mesh for the density of states, spin-polarised): 54 s on 16 vCPUs (Intel Xeon).", "r²SCAN+SOC single point with density of states (16 atoms, 98 k-points, 784-point k-mesh for the density of states): 2.3 min on 16 vCPUs (Intel Xeon).", "Together these used 6.2 vCPU-hours."]}}